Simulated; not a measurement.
{"formula": "Sr2EuAsCl3", "space_group": "P4/mmm", "property": "altermagnetism and spin splitting", "method": {"name": "r²SCAN+rVV10", "program": "dft", "known_error": "Its classing of a given order agreed with a second analysis for all 137 antiferromagnets in our tests, so it is as sure as the calculated order and structure."}, "notes": ["In the calculated order, spins are opposed in all of the Eu–Eu pairs at 5.99 Å and in none at 6.03 Å. The real crystal's pattern can be another.", "The remaining notes are on the crystal's structure and ground state.", "r²SCAN can make the volume of a compound of divalent Eu 5% too small.", "r²SCAN puts europium's filled 4f states too high, so the real gap may be much wider than r²SCAN's.", "r²SCAN+rVV10 can choose the wrong magnetic order, or give one to a crystal that really has none."], "structure": {"cell": {"a": 6.029, "c": 5.993}, "sites": [["Sr", "2e", 0, 0.5, 0.5], ["Eu", "1a", 0, 0, 0], ["As", "1b", 0, 0, 0.5], ["Cl", "1d", 0.5, 0.5, 0.5], ["Cl", "2f", 0, 0.5, 0]], "relaxed_in": "r²SCAN+rVV10", "starting_structure": "a calculated one from the Open Quantum Materials Database"}, "values": {"is_altermagnet": false, "largest_spin_moment_within_a_sphere_μB": 6.88}, "ground_state": {"method": "r²SCAN+rVV10", "program": "dft", "energy_above_hull_meV_per_atom": 36, "magnetic_order": "antiferromagnetic"}, "notes_on_the_results": {"notes": ["It isn't an altermagnet, since a translation takes one spin's atoms to the other's, which makes the two spins' bands the same at every k-point. None of the orders that were searched is one."]}}